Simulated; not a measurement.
{"formula": "LaNiCuGa2", "space_group": "P4/nmm", "property": "orbital make-up of the electronic states", "method": {"name": "r²SCAN, with Löwdin's projections of the states", "program": "our DFT code", "known_error": "In our tests on 61 crystals, our DFT code and VASP agreed within 0.05 eV on a centre and 1 point on a share nine times in ten, but another choice of orbitals often changes a share by 10 to 60% of itself, and typically moves a centre by 0.1 eV, or by 0.3 for an early metal's d and 0.7 for a metal's p."}, "notes": ["Our DFT code projects the states on free atoms' orbitals, made orthogonal by Löwdin's method, and our own script averages over energy, so counts and shares are approximate.", "A shell's centre is the mean energy of the middle 80% of its filled states, over all its element's atoms, and its marks are the means around their 10% and 90% points. Its count includes its share of the bonds, so a formally empty shell has one too.", "Energies are from the Fermi level, and states are counted down to −12 eV, or −17 for La 5d, Ga 4s and Ga 4p. A shell may have gaps between its marks, so its centre is a mean and needn't be a level. Weight in a distant band can pull a mark far out, and the centre too.", "Densities of states are of both spins, and are converged to about 5%, except beside narrow peaks and in dips. Those at the Fermi level are averaged over about 0.1 eV, so beside a steep edge they take in its tail.", "The rest of the states lies in shells that aren't named, such as most elements' outer s, or in no orbital, as between the atoms. Most metals' empty p shells aren't projected on, so their neighbours' counts and shares take in part of that weight.", "The d shell of La is wide enough to take in part of the neighbours' states, so its weight in the filled states and at the Fermi level can be too high.", "The f shell of La is empty in the free atom, so its count is mixed in from other states, and its weight in the filled states and at the Fermi level depends much on the projection."], "structure": {"origin_choice": 2, "cell": {"a": 4.282, "c": 9.727}, "sites": [["La", "2c", 0.25, 0.25, 0.2506], ["Ni", "2c", 0.25, 0.25, 0.6244], ["Cu", "2a", 0.75, 0.25, 0], ["Ga", "2b", 0.75, 0.25, 0.5], ["Ga", "2c", 0.25, 0.25, 0.8703]], "relaxed_in": "r²SCAN", "starting_structure": "a calculated one from the Open Quantum Materials Database"}, "values": {"filled_shells": {"La 5d": {"electrons_per_atom": 2.2, "centre_eV": -2.46, "lower_mark_eV": -6.8, "upper_mark_eV": -0.2}, "La 4f": {"electrons_per_atom": 0.2, "centre_eV": -1.65, "lower_mark_eV": -4.4, "upper_mark_eV": -0.2}, "Ni 3d": {"electrons_per_atom": 8.8, "centre_eV": -1.75, "lower_mark_eV": -2.7, "upper_mark_eV": -0.9}, "Cu 3d": {"electrons_per_atom": 9.7, "centre_eV": -3.17, "lower_mark_eV": -3.9, "upper_mark_eV": -2.4}, "Ga 4s": {"electrons_per_atom": 1.2, "centre_eV": -6.4, "lower_mark_eV": -8.4, "upper_mark_eV": -2.3}, "Ga 4p": {"electrons_per_atom": 2.4, "centre_eV": -2.56, "lower_mark_eV": -7.5, "upper_mark_eV": -0.3}}, "states_at_the_fermi_level_per_eV_per_atom": 0.71, "mean_states_per_eV_per_atom_in_ranges_from_the_fermi_level": {"−1.5 to 0 eV": 0.76, "−0.3 to 0 eV": 0.77, "0 to 0.3 eV": 0.57, "0 to 1.5 eV": 0.44}, "shares_at_the_fermi_level_percent": {"Ga 4p": 40, "La 5d": 27, "Ni 3d": 17, "Cu 3d": 5, "Ga 4s": 3, "La 4f": 3, "the rest": 7}, "states_at_the_fermi_level_per_eV_per_atom_of_its_element": {"La 5d": 0.97, "La 4f": 0.09, "Ni 3d": 0.59, "Cu 3d": 0.17, "Ga 4s": 0.047, "Ga 4p": 0.71}}, "ground_state": {"method": "r²SCAN", "program": "our DFT code", "energy_above_hull_meV_per_atom": 17, "magnetic_order": "none"}, "notes_on_the_results": {"notes": ["Within 1.5 eV of the Fermi level the density of states, per eV and atom and averaged over about 0.1 eV, is highest (1.89) at the lower end of that range. Within 1.5 eV of the Fermi level it is lowest (0.31) at +1.15 eV."]}, "run_times": {"this_property": ["Our DFT code, r²SCAN single point with density of states (10 atoms, 256 k-points, 1,575-point k-mesh for the density of states): 22 s on 16 vCPUs (AMD EPYC)."]}}